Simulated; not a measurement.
{"material": "amorphous Al₀.₇Y₀.₃O₀.₉₁N₀.₃₉ on 4H-SiC", "family": "amorphous insulators on GaN and silicon carbide", "design": {"channel": "4H-SiC", "host": "Al", "guest": "Y", "share": 0.3, "nitrogen": 0.3}, "what": "one periodic stack of amorphous Al₀.₇Y₀.₃O₀.₉₁N₀.₃₉ and 4H-SiC(0001), with two interfaces", "formula": "Al35Y15C120H24N22O54Si120", "method": "Quenched from the melt with the learned potential PET-MAD, and partly relaxed in r²SCAN with the channel's inner planes held. The barriers use this stack's line-up, HSE06 edges for the channel, and dielectric-dependent PBE0 edges for the vibrating glass. The channel is two mirrored halves, whose backs are capped with hydrogen and face each other across a gap.", "check_against_measurements": {"summary": "Barriers for holes were compared with 18 photoemission values from three groups, mostly of simple oxides on GaN. A change of insulator within one group's values was 0.63 eV off, against 1.03 eV for predicting no change, but among the metal oxides alone it was hardly better than predicting no change. Barriers for electrons failed the same check (1.6 eV off, no better than no change), and oxynitrides, the interface's own dipole and the other properties are unchecked.", "properties": {"barrier for holes": {"bar": "missed, with an error in a change of 0.63 eV, where 0.5 was allowed and predicting no change gives 1.03", "least_change_taken_as_resolved": "0.65 eV"}}, "failed": {"barrier for electrons": "an error in a change of 1.63 eV, against a bar of 0.50 and 1.60 for predicting no change"}}, "known_limit": "Against 12 measured cases on GaN and SiC, ten of this method's conduction edges were within about 0.8 eV, as often high as low. MgO's was about 3 eV too low, and that of an oxide of Al and Ti 1.5 eV too high. So a change in the barrier for electrons between insulators was no better than predicting none.", "caveats": ["By our own rule, a cell is partly crystallised if its cations' strongest Bragg peak is over half a perfect crystal's. Glassy ones have 0.15 to 0.4 of it, and some lie between.", "The hybrid's gaps of these glasses can miss those of real films by about 2 eV either way. Silica's is 9.9 eV against a measured 8.9 (Afanas'ev and Stesmans, 2000), and MgO's barriers on GaN are 2.3 eV for holes and 0.1 for electrons, against a measured 1.2 and 2.8 (Supardan and colleagues, 2019)."], "against_photoemission": "This very pair wasn't compared. In the check's Al₂O₃ on 4H-SiC, the insulator's conduction edge over the channel's valence edge is 0.82 eV below one group's measured value, and the barrier for holes is 0.71 eV above one group's measured value. Nitrogen moves the valence edge, and this design may miss by another amount.", "quench_ps": 13.8, "partly_crystallised": false, "strongest_bragg_peak_of_the_cations": 0.282, "barriers_ev": {"electrons": 0.807, "holes": 1.062}, "r2scan_gap_at_one_k_point_ev": 2.862, "largest_force_left_ev_angstrom": 0.091, "structure_from_learned_potential": {"lattice_angstrom": [[9.228, 5.328, 0.0], [-9.228, 5.328, 0.0], [0.0, 0.0, 45.582]], "sites_fractional": [["Si", 0.0013, 0.5022, 0.6053], ["Si", 0.1659, 0.8391, 0.6018], ["Si", 0.9998, 0.0044, 0.6], ["Si", 0.1647, 0.3375, 0.6008], ["Si", 0.3325, 0.6812, 0.6034], ["Si", 0.3352, 0.1724, 0.6007], ["Si", 0.4934, 0.5033, 0.6007], ["Si", 0.6622, 0.8364, 0.602], ["Si", 0.5026, 0.0071, 0.6011], ["Si", 0.6706, 0.3371, 0.6015], ["Si", 0.8275, 0.6751, 0.5991], ["Si", 0.8353, 0.1657, 0.6], ["C", 0.1631, 0.6701, 0.5893], ["C", 0.334, 0.0045, 0.588], ["C", 0.1681, 0.1713, 0.5872], ["C", 0.3291, 0.5083, 0.5881], ["C", 0.4984, 0.8395, 0.5875], ["C", 0.5023, 0.338, 0.5881], ["C", 0.6593, 0.6686, 0.5866], ["C", 0.8325, 0.9991, 0.5865], ["C", 0.6682, 0.1704, 0.5872], ["C", 0.8357, 0.5065, 0.5892], ["C", 0.0006, 0.8379, 0.5871], ["C", 0.9997, 0.338, 0.5878], ["Si", 0.1656, 0.6664, 0.5469], ["Si", 0.3335, 0.0006, 0.546], ["Si", 0.1668, 0.1675, 0.5457], ["Si", 0.3324, 0.5023, 0.5463], ["Si", 0.4997, 0.8341, 0.5461], ["Si", 0.5007, 0.3341, 0.5461], ["Si", 0.6649, 0.6669, 0.5456], ["Si", 0.833, 0.9995, 0.5457], ["Si", 0.6667, 0.1669, 0.5459], ["Si", 0.8343, 0.5009, 0.5467], ["Si", 0.0005, 0.8341, 0.5457], ["Si", 0.0002, 0.3349, 0.5463], ["C", 0.1667, 0.5, 0.5323], ["C", 0.3333, 0.8333, 0.5323], ["C", 0.1667, 1.0, 0.5323], ["C", 0.3333, 0.3333, 0.5323], ["C", 0.5, 0.6667, 0.5323], ["C", 0.5, 0.1667, 0.5323], ["C", 0.6667, 0.5, 0.5323], ["C", 0.8333, 0.8333, 0.5323], ["C", 0.6667, 1.0, 0.5323], ["C", 0.8333, 0.3333, 0.5323], ["C", 0.0, 0.6667, 0.5323], ["C", 0.0, 0.1667, 0.5323], ["Si", 0.1667, 0.5, 0.4907], ["Si", 0.3333, 0.8333, 0.4907], ["Si", 0.1667, 1.0, 0.4907], ["Si", 0.3333, 0.3333, 0.4907], ["Si", 0.5, 0.6667, 0.4907], ["Si", 0.5, 0.1667, 0.4907], ["Si", 0.6667, 0.5, 0.4907], ["Si", 0.8333, 0.8333, 0.4907], ["Si", 0.6667, 1.0, 0.4907], ["Si", 0.8333, 0.3333, 0.4907], ["Si", 0.0, 0.6667, 0.4907], ["Si", 0.0, 0.1667, 0.4907], ["C", 0.1667, 0.6667, 0.4769], ["C", 0.3333, 0.0, 0.4769], ["C", 0.1667, 0.1667, 0.4769], ["C", 0.3333, 0.5, 0.4769], ["C", 0.5, 0.8333, 0.4769], ["C", 0.5, 0.3333, 0.4769], ["C", 0.6667, 0.6667, 0.4769], ["C", 0.8333, 0.0, 0.4769], ["C", 0.6667, 0.1667, 0.4769], ["C", 0.8333, 0.5, 0.4769], ["C", 0.0, 0.8333, 0.4769], ["C", 0.0, 0.3333, 0.4769], ["Si", 0.1667, 0.6667, 0.4355], ["Si", 0.3333, 0.0, 0.4355], ["Si", 0.1667, 0.1667, 0.4355], ["Si", 0.3333, 0.5, 0.4355], ["Si", 0.5, 0.8333, 0.4355], ["Si", 0.5, 0.3333, 0.4355], ["Si", 0.6667, 0.6667, 0.4355], ["Si", 0.8333, 0.0, 0.4355], ["Si", 0.6667, 0.1667, 0.4355], ["Si", 0.8333, 0.5, 0.4355], ["Si", 0.0, 0.8333, 0.4355], ["Si", 0.0, 0.3333, 0.4355], ["C", 1.0, 0.5, 0.4218], ["C", 0.1667, 0.8333, 0.4218], ["C", 0.0, 0.0, 0.4218], ["C", 0.1667, 0.3333, 0.4218], ["C", 0.3333, 0.6667, 0.4218], ["C", 0.3333, 0.1667, 0.4218], ["C", 0.5, 0.5, 0.4218], ["C", 0.6667, 0.8333, 0.4218], ["C", 0.5, 1.0, 0.4218], ["C", 0.6667, 0.3333, 0.4218], ["C", 0.8333, 0.6667, 0.4218], ["C", 0.8333, 0.1667, 0.4218], ["Si", 1.0, 0.5, 0.3803], ["Si", 0.1667, 0.8333, 0.3803], ["Si", 0.0, 0.0, 0.3803], ["Si", 0.1667, 0.3333, 0.3803], ["Si", 0.3333, 0.6667, 0.3803], ["Si", 0.3333, 0.1667, 0.3803], ["Si", 0.5, 0.5, 0.3803], ["Si", 0.6667, 0.8333, 0.3803], ["Si", 0.5, 1.0, 0.3803], ["Si", 0.6667, 0.3333, 0.3803], ["Si", 0.8333, 0.6667, 0.3803], ["Si", 0.8333, 0.1667, 0.3803], ["C", 0.1667, 0.6667, 0.3664], ["C", 0.3333, 0.0, 0.3664], ["C", 0.1667, 0.1667, 0.3664], ["C", 0.3333, 0.5, 0.3664], ["C", 0.5, 0.8333, 0.3664], ["C", 0.5, 0.3333, 0.3664], ["C", 0.6667, 0.6667, 0.3664], ["C", 0.8333, 0.0, 0.3664], ["C", 0.6667, 0.1667, 0.3664], ["C", 0.8333, 0.5, 0.3664], ["C", 0.0, 0.8333, 0.3664], ["C", 0.0, 0.3333, 0.3664], ["H", 0.1667, 0.6667, 0.3429], ["H", 0.3333, 0.0, 0.3429], ["H", 0.1667, 0.1667, 0.3429], ["H", 0.3333, 0.5, 0.3429], ["H", 0.5, 0.8333, 0.3429], ["H", 0.5, 0.3333, 0.3429], ["H", 0.6667, 0.6667, 0.3429], ["H", 0.8333, 0.0, 0.3429], ["H", 0.6667, 0.1667, 0.3429], ["H", 0.8333, 0.5, 0.3429], ["H", 0.0, 0.8333, 0.3429], ["H", 0.0, 0.3333, 0.3429], ["Si", 0.0076, 0.4983, 0.9987], ["Si", 0.1702, 0.8396, 0.9983], ["Si", 0.9956, 0.9933, 0.9999], ["Si", 0.1709, 0.3297, 0.0022], ["Si", 0.3359, 0.6655, 0.9994], ["Si", 0.3356, 0.1662, 0.0001], ["Si", 0.5061, 0.499, 0.0004], ["Si", 0.669, 0.8302, 0.9975], ["Si", 0.501, 0.9968, 0.0025], ["Si", 0.6652, 0.3273, 0.0014], ["Si", 0.8349, 0.6586, 0.9989], ["Si", 0.8344, 0.1682, 0.9979], ["C", 0.1701, 0.6686, 0.0123], ["C", 0.3352, 0.0007, 0.0143], ["C", 0.1654, 0.1604, 0.0136], ["C", 0.3379, 0.5002, 0.0138], ["C", 0.502, 0.8291, 0.0131], ["C", 0.5007, 0.3319, 0.0146], ["C", 0.6708, 0.6651, 0.0131], ["C", 0.8329, 0.0002, 0.0123], ["C", 0.6688, 0.1636, 0.0146], ["C", 0.8374, 0.495, 0.0131], ["C", 0.9986, 0.8291, 0.0135], ["C", 0.0033, 0.3318, 0.0133], ["Si", 0.167, 0.6672, 0.0546], ["Si", 0.3331, 0.0001, 0.0554], ["Si", 0.1661, 0.165, 0.0554], ["Si", 0.3346, 0.5007, 0.0554], ["Si", 0.5004, 0.8321, 0.055], ["Si", 0.5, 0.333, 0.0556], ["Si", 0.6678, 0.6667, 0.0548], ["Si", 0.833, 0.0001, 0.0545], ["Si", 0.6675, 0.1663, 0.0556], ["Si", 0.8346, 0.4996, 0.0549], ["Si", 0.9994, 0.8323, 0.0549], ["Si", 1.0, 0.3331, 0.0551], ["C", 0.1667, 0.5, 0.0689], ["C", 0.3333, 0.8333, 0.0689], ["C", 0.1667, 1.0, 0.0689], ["C", 0.3333, 0.3333, 0.0689], ["C", 0.5, 0.6667, 0.0689], ["C", 0.5, 0.1667, 0.0689], ["C", 0.6667, 0.5, 0.0689], ["C", 0.8333, 0.8333, 0.0689], ["C", 0.6667, 1.0, 0.0689], ["C", 0.8333, 0.3333, 0.0689], ["C", 0.0, 0.6667, 0.0689], ["C", 0.0, 0.1667, 0.0689], ["Si", 0.1667, 0.5, 0.1105], ["Si", 0.3333, 0.8333, 0.1105], ["Si", 0.1667, 1.0, 0.1105], ["Si", 0.3333, 0.3333, 0.1105], ["Si", 0.5, 0.6667, 0.1105], ["Si", 0.5, 0.1667, 0.1105], ["Si", 0.6667, 0.5, 0.1105], ["Si", 0.8333, 0.8333, 0.1105], ["Si", 0.6667, 1.0, 0.1105], ["Si", 0.8333, 0.3333, 0.1105], ["Si", 0.0, 0.6667, 0.1105], ["Si", 0.0, 0.1667, 0.1105], ["C", 0.1667, 0.6667, 0.1243], ["C", 0.3333, 0.0, 0.1243], ["C", 0.1667, 0.1667, 0.1243], ["C", 0.3333, 0.5, 0.1243], ["C", 0.5, 0.8333, 0.1243], ["C", 0.5, 0.3333, 0.1243], ["C", 0.6667, 0.6667, 0.1243], ["C", 0.8333, 0.0, 0.1243], ["C", 0.6667, 0.1667, 0.1243], ["C", 0.8333, 0.5, 0.1243], ["C", 0.0, 0.8333, 0.1243], ["C", 0.0, 0.3333, 0.1243], ["Si", 0.1667, 0.6667, 0.1657], ["Si", 0.3333, 0.0, 0.1657], ["Si", 0.1667, 0.1667, 0.1657], ["Si", 0.3333, 0.5, 0.1657], ["Si", 0.5, 0.8333, 0.1657], ["Si", 0.5, 0.3333, 0.1657], ["Si", 0.6667, 0.6667, 0.1657], ["Si", 0.8333, 0.0, 0.1657], ["Si", 0.6667, 0.1667, 0.1657], ["Si", 0.8333, 0.5, 0.1657], ["Si", 0.0, 0.8333, 0.1657], ["Si", 0.0, 0.3333, 0.1657], ["C", 1.0, 0.5, 0.1794], ["C", 0.1667, 0.8333, 0.1794], ["C", 0.0, 0.0, 0.1794], ["C", 0.1667, 0.3333, 0.1794], ["C", 0.3333, 0.6667, 0.1794], ["C", 0.3333, 0.1667, 0.1794], ["C", 0.5, 0.5, 0.1794], ["C", 0.6667, 0.8333, 0.1794], ["C", 0.5, 1.0, 0.1794], ["C", 0.6667, 0.3333, 0.1794], ["C", 0.8333, 0.6667, 0.1794], ["C", 0.8333, 0.1667, 0.1794], ["Si", 1.0, 0.5, 0.2209], ["Si", 0.1667, 0.8333, 0.2209], ["Si", 0.0, 0.0, 0.2209], ["Si", 0.1667, 0.3333, 0.2209], ["Si", 0.3333, 0.6667, 0.2209], ["Si", 0.3333, 0.1667, 0.2209], ["Si", 0.5, 0.5, 0.2209], ["Si", 0.6667, 0.8333, 0.2209], ["Si", 0.5, 1.0, 0.2209], ["Si", 0.6667, 0.3333, 0.2209], ["Si", 0.8333, 0.6667, 0.2209], ["Si", 0.8333, 0.1667, 0.2209], ["C", 0.1667, 0.6667, 0.2348], ["C", 0.3333, 0.0, 0.2348], ["C", 0.1667, 0.1667, 0.2348], ["C", 0.3333, 0.5, 0.2348], ["C", 0.5, 0.8333, 0.2348], ["C", 0.5, 0.3333, 0.2348], ["C", 0.6667, 0.6667, 0.2348], ["C", 0.8333, 0.0, 0.2348], ["C", 0.6667, 0.1667, 0.2348], ["C", 0.8333, 0.5, 0.2348], ["C", 0.0, 0.8333, 0.2348], ["C", 0.0, 0.3333, 0.2348], ["H", 0.1667, 0.6667, 0.2583], ["H", 0.3333, 0.0, 0.2583], ["H", 0.1667, 0.1667, 0.2583], ["H", 0.3333, 0.5, 0.2583], ["H", 0.5, 0.8333, 0.2583], ["H", 0.5, 0.3333, 0.2583], ["H", 0.6667, 0.6667, 0.2583], ["H", 0.8333, 0.0, 0.2583], ["H", 0.6667, 0.1667, 0.2583], ["H", 0.8333, 0.5, 0.2583], ["H", 0.0, 0.8333, 0.2583], ["H", 0.0, 0.3333, 0.2583], ["Al", 0.8733, 0.9323, 0.7684], ["N", 0.9845, 0.2959, 0.6914], ["Al", 0.3877, 0.5052, 0.8221], ["N", 0.9565, 0.0924, 0.7897], ["O", 0.2597, 0.5452, 0.6929], ["O", 0.8329, 0.0007, 0.6791], ["Al", 0.7737, 0.8975, 0.7124], ["Al", 0.8564, 0.1176, 0.8193], ["N", 0.4512, 0.8359, 0.7611], ["O", 0.4973, 0.9968, 0.9665], ["O", 0.836, 0.1937, 0.9622], ["N", 0.7018, 0.5196, 0.7446], ["O", 0.5167, 0.5074, 0.8506], ["N", 0.1647, 0.073, 0.9062], ["O", 0.9911, 0.5091, 0.8543], ["Al", 0.2833, 0.8303, 0.7769], ["O", 0.4195, 0.1727, 0.8638], ["O", 0.1238, 0.6742, 0.7925], ["Y", 0.4552, 0.3469, 0.7687], ["O", 0.2622, 0.4719, 0.852], ["O", 0.849, 0.7853, 0.909], ["Al", 0.3879, 0.1128, 0.8256], ["O", 0.2796, 0.3418, 0.802], ["O", 0.3357, 0.7175, 0.6393], ["O", 0.3318, 0.6542, 0.962], ["O", 0.7185, 0.0182, 0.7285], ["O", 0.1571, 0.1689, 0.6781], ["Al", 0.6726, 0.0053, 0.6585], ["Y", 0.2359, 0.3469, 0.7174], ["Al", 0.4969, 0.1455, 0.9477], ["O", 0.7149, 0.9473, 0.8917], ["Al", 0.1211, 0.1793, 0.8123], ["Y", 0.014, 0.8005, 0.7273], ["O", 0.6863, 0.3313, 0.6378], ["Y", 0.9234, 0.4612, 0.7863], ["Al", 0.7376, 0.6371, 0.7772], ["O", 0.9321, 0.9542, 0.732], ["N", 0.8393, 0.1576, 0.6369], ["Al", 0.814, 0.8375, 0.6591], ["O", 0.7803, 0.4234, 0.9154], ["N", 0.4346, 0.8284, 0.8766], ["O", 0.3388, 0.182, 0.6376], ["Al", 0.8299, 0.3441, 0.9464], ["Y", 0.3163, 0.332, 0.8785], ["O", 0.7053, 0.42, 0.8593], ["N", 0.6567, 0.8391, 0.6391], ["O", 0.8472, 0.2809, 0.8163], ["O", 0.5201, 0.2787, 0.8094], ["O", 0.4959, 0.8826, 0.6877], ["O", 0.7107, 0.4378, 0.6911], ["N", 0.0198, 0.4973, 0.9585], ["Al", 0.825, 0.8093, 0.9459], ["O", 0.7088, 0.1951, 0.87], ["O", 0.1773, 0.8571, 0.6384], ["N", 0.6563, 0.3159, 0.9637], ["O", 0.687, 0.7804, 0.767], ["Al", 0.3476, 0.8798, 0.6616], ["N", 0.4342, 0.3968, 0.69], ["Al", 0.6252, 0.4536, 0.8272], ["Y", 0.0423, 0.839, 0.8174], ["Al", 0.6653, 0.469, 0.9416], ["Al", 0.8139, 0.462, 0.7238], ["O", 0.4088, 0.5186, 0.749], ["O", 0.9236, 0.7923, 0.775], ["Y", 0.5183, 0.2192, 0.676], ["N", 0.8339, 0.6458, 0.96], ["O", 0.4629, 0.488, 0.6362], ["Al", 0.3223, 0.0537, 0.7259], ["Y", 0.2363, 0.6666, 0.8453], ["Y", 0.4704, 0.6548, 0.6704], ["O", 0.6772, 0.9696, 0.8247], ["O", 0.2201, 0.9029, 0.7495], ["N", 0.3365, 0.1708, 0.9614], ["N", 0.9928, 0.4897, 0.6446], ["O", 0.2842, 0.4336, 0.9187], ["N", 0.6742, 0.8256, 0.9602], ["N", 0.518, 0.0878, 0.9115], ["O", 0.8158, 0.7008, 0.6342], ["N", 0.6884, 0.7178, 0.6943], ["O", 0.8012, 0.5491, 0.8062], ["Al", 0.8208, 0.2015, 0.7147], ["O", 0.1926, 0.339, 0.9661], ["Al", 0.1605, 0.0183, 0.9449], ["Y", 0.5158, 0.8485, 0.9339], ["O", 0.0872, 0.7074, 0.9099], ["Al", 0.3573, 0.3449, 0.9434], ["Al", 0.5972, 0.0166, 0.8823], ["O", 0.0054, 0.1563, 0.8454], ["Al", 0.5897, 0.2678, 0.8878], ["N", 0.1647, 0.8548, 0.9611], ["Al", 0.8351, 0.3045, 0.6555], ["Al", 0.0299, 0.6783, 0.946], ["Al", 0.9974, 0.1698, 0.6621], ["Al", 0.613, 0.5289, 0.7081], ["O", 0.7028, 0.1756, 0.6824], ["O", 0.1267, 0.8007, 0.8562], ["N", 0.2934, 0.994, 0.6865], ["N", 0.9971, 0.591, 0.7083], ["Al", 0.5266, 0.9522, 0.7274], ["O", 0.9885, 0.9784, 0.9627], ["O", 0.5683, 0.5423, 0.7979], ["Y", 0.6106, 0.7676, 0.8546], ["N", 0.3717, 0.9439, 0.8108], ["Y", 0.2742, 0.9398, 0.8906], ["Y", 0.9104, 0.6413, 0.8799], ["Y", 0.898, 0.6133, 0.6656], ["Al", 0.1936, 0.4848, 0.9462], ["Al", 0.0808, 0.496, 0.6866], ["O", 0.0024, 0.0044, 0.6366], ["O", 0.5116, 0.4851, 0.9636], ["Al", 0.1462, 0.9951, 0.6642], ["O", 0.2017, 0.0731, 0.8209], ["N", 0.4385, 0.6935, 0.8123], ["Al", 0.5102, 0.892, 0.8046], ["O", 0.9795, 0.8455, 0.6794], ["O", 0.5069, 0.3656, 0.9145], ["O", 0.2911, 0.1905, 0.7394], ["O", 0.5061, 0.0136, 0.6386], ["O", 0.507, 0.1088, 0.7276], ["Al", 0.4881, 0.6831, 0.7701], ["Y", 0.9444, 0.9907, 0.8828], ["Al", 0.8282, 0.3501, 0.8505], ["O", 0.8614, 0.8097, 0.8489], ["O", 0.8334, 0.3274, 0.7424], ["O", 0.1636, 0.3233, 0.6371], ["Al", 0.3172, 0.3234, 0.6562]]}, "structure_after_r2scan": {"lattice_angstrom": [[9.228, 5.328, 0.0], [-9.228, 5.328, 0.0], [0.0, 0.0, 45.582]], "sites_fractional": [["Si", 0.0005, 0.5011, 0.6054], ["Si", 0.1658, 0.8383, 0.6016], ["Si", 0.999, 0.0028, 0.5999], ["Si", 0.1641, 0.336, 0.6008], ["Si", 0.3319, 0.6796, 0.6032], ["Si", 0.3346, 0.171, 0.6007], ["Si", 0.4932, 0.5017, 0.6007], ["Si", 0.6617, 0.8351, 0.6019], ["Si", 0.5015, 0.0056, 0.601], ["Si", 0.6698, 0.3356, 0.6017], ["Si", 0.827, 0.6736, 0.5991], ["Si", 0.8345, 0.1645, 0.6], ["C", 0.1628, 0.6692, 0.5892], ["C", 0.3336, 0.0037, 0.5879], ["C", 0.1675, 0.17, 0.5872], ["C", 0.3288, 0.507, 0.5882], ["C", 0.4981, 0.8385, 0.5874], ["C", 0.5018, 0.3367, 0.5881], ["C", 0.659, 0.6672, 0.5866], ["C", 0.832, 0.9983, 0.5864], ["C", 0.6674, 0.1692, 0.5872], ["C", 0.8349, 0.5053, 0.5892], ["C", 0.0002, 0.8367, 0.5871], ["C", 0.9992, 0.3368, 0.5879], ["Si", 0.1654, 0.6662, 0.5469], ["Si", 0.3335, 0.0005, 0.5461], ["Si", 0.1667, 0.1671, 0.5458], ["Si", 0.3322, 0.5021, 0.5464], ["Si", 0.4997, 0.834, 0.5462], ["Si", 0.5008, 0.3339, 0.5462], ["Si", 0.6647, 0.6666, 0.5457], ["Si", 0.8329, 0.9992, 0.5457], ["Si", 0.6665, 0.1667, 0.5459], ["Si", 0.8342, 0.5007, 0.5467], ["Si", 0.0004, 0.8339, 0.5458], ["Si", 0.0002, 0.3347, 0.5464], ["C", 0.1667, 0.5, 0.5323], ["C", 0.3333, 0.8333, 0.5323], ["C", 0.1667, 1.0, 0.5323], ["C", 0.3333, 0.3333, 0.5323], ["C", 0.5, 0.6667, 0.5323], ["C", 0.5, 0.1667, 0.5323], ["C", 0.6667, 0.5, 0.5323], ["C", 0.8333, 0.8333, 0.5323], ["C", 0.6667, 1.0, 0.5323], ["C", 0.8333, 0.3333, 0.5323], ["C", 0.0, 0.6667, 0.5323], ["C", 0.0, 0.1667, 0.5323], ["Si", 0.1667, 0.5, 0.4907], ["Si", 0.3333, 0.8333, 0.4907], ["Si", 0.1667, 1.0, 0.4907], ["Si", 0.3333, 0.3333, 0.4907], ["Si", 0.5, 0.6667, 0.4907], ["Si", 0.5, 0.1667, 0.4907], ["Si", 0.6667, 0.5, 0.4907], ["Si", 0.8333, 0.8333, 0.4907], ["Si", 0.6667, 1.0, 0.4907], ["Si", 0.8333, 0.3333, 0.4907], ["Si", 0.0, 0.6667, 0.4907], ["Si", 0.0, 0.1667, 0.4907], ["C", 0.1667, 0.6667, 0.4769], ["C", 0.3333, 0.0, 0.4769], ["C", 0.1667, 0.1667, 0.4769], ["C", 0.3333, 0.5, 0.4769], ["C", 0.5, 0.8333, 0.4769], ["C", 0.5, 0.3333, 0.4769], ["C", 0.6667, 0.6667, 0.4769], ["C", 0.8333, 0.0, 0.4769], ["C", 0.6667, 0.1667, 0.4769], ["C", 0.8333, 0.5, 0.4769], ["C", 0.0, 0.8333, 0.4769], ["C", 0.0, 0.3333, 0.4769], ["Si", 0.1667, 0.6667, 0.4355], ["Si", 0.3333, 0.0, 0.4355], ["Si", 0.1667, 0.1667, 0.4355], ["Si", 0.3333, 0.5, 0.4355], ["Si", 0.5, 0.8333, 0.4355], ["Si", 0.5, 0.3333, 0.4355], ["Si", 0.6667, 0.6667, 0.4355], ["Si", 0.8333, 0.0, 0.4355], ["Si", 0.6667, 0.1667, 0.4355], ["Si", 0.8333, 0.5, 0.4355], ["Si", 0.0, 0.8333, 0.4355], ["Si", 0.0, 0.3333, 0.4355], ["C", 1.0, 0.5, 0.4218], ["C", 0.1667, 0.8333, 0.4218], ["C", 0.0, 0.0, 0.4218], ["C", 0.1667, 0.3333, 0.4218], ["C", 0.3333, 0.6667, 0.4218], ["C", 0.3333, 0.1667, 0.4218], ["C", 0.5, 0.5, 0.4218], ["C", 0.6667, 0.8333, 0.4218], ["C", 0.5, 1.0, 0.4218], ["C", 0.6667, 0.3333, 0.4218], ["C", 0.8333, 0.6667, 0.4218], ["C", 0.8333, 0.1667, 0.4218], ["Si", 1.0, 0.5, 0.3803], ["Si", 0.1667, 0.8333, 0.3803], ["Si", 0.0, 0.0, 0.3803], ["Si", 0.1667, 0.3333, 0.3803], ["Si", 0.3333, 0.6667, 0.3803], ["Si", 0.3333, 0.1667, 0.3803], ["Si", 0.5, 0.5, 0.3803], ["Si", 0.6667, 0.8333, 0.3803], ["Si", 0.5, 1.0, 0.3803], ["Si", 0.6667, 0.3333, 0.3803], ["Si", 0.8333, 0.6667, 0.3803], ["Si", 0.8333, 0.1667, 0.3803], ["C", 0.1667, 0.6667, 0.3664], ["C", 0.3333, 0.0, 0.3664], ["C", 0.1667, 0.1667, 0.3664], ["C", 0.3333, 0.5, 0.3664], ["C", 0.5, 0.8333, 0.3664], ["C", 0.5, 0.3333, 0.3664], ["C", 0.6667, 0.6667, 0.3664], ["C", 0.8333, 0.0, 0.3664], ["C", 0.6667, 0.1667, 0.3664], ["C", 0.8333, 0.5, 0.3664], ["C", 0.0, 0.8333, 0.3664], ["C", 0.0, 0.3333, 0.3664], ["H", 0.1667, 0.6667, 0.3429], ["H", 0.3333, 0.0, 0.3429], ["H", 0.1667, 0.1667, 0.3429], ["H", 0.3333, 0.5, 0.3429], ["H", 0.5, 0.8333, 0.3429], ["H", 0.5, 0.3333, 0.3429], ["H", 0.6667, 0.6667, 0.3429], ["H", 0.8333, 0.0, 0.3429], ["H", 0.6667, 0.1667, 0.3429], ["H", 0.8333, 0.5, 0.3429], ["H", 0.0, 0.8333, 0.3429], ["H", 0.0, 0.3333, 0.3429], ["Si", 0.0067, 0.497, 0.9988], ["Si", 0.1693, 0.8384, 0.9983], ["Si", 0.9953, 0.993, 0.0001], ["Si", 0.17, 0.3289, 0.0021], ["Si", 0.3349, 0.6644, 0.9995], ["Si", 0.335, 0.1654, 0.0002], ["Si", 0.5048, 0.4979, 0.0005], ["Si", 0.6685, 0.8296, 0.9975], ["Si", 0.5005, 0.9962, 0.0024], ["Si", 0.6642, 0.3262, 0.0014], ["Si", 0.8337, 0.6577, 0.999], ["Si", 0.834, 0.1675, 0.9981], ["C", 0.1691, 0.6676, 0.0124], ["C", 0.3347, 0.9997, 0.0143], ["C", 0.1651, 0.1601, 0.0136], ["C", 0.337, 0.4992, 0.0138], ["C", 0.5013, 0.8286, 0.0131], ["C", 0.5, 0.3312, 0.0147], ["C", 0.6696, 0.6641, 0.0132], ["C", 0.8326, 0.9996, 0.0124], ["C", 0.6681, 0.1627, 0.0147], ["C", 0.8365, 0.4941, 0.0132], ["C", 0.9981, 0.8286, 0.0136], ["C", 0.003, 0.3309, 0.0134], ["Si", 0.1668, 0.667, 0.0545], ["Si", 0.333, 1.0, 0.0554], ["Si", 0.166, 0.1648, 0.0553], ["Si", 0.3346, 0.5006, 0.0553], ["Si", 0.5003, 0.8319, 0.055], ["Si", 0.4998, 0.3327, 0.0556], ["Si", 0.6675, 0.6665, 0.0548], ["Si", 0.8329, 0.0001, 0.0545], ["Si", 0.6673, 0.1661, 0.0555], ["Si", 0.8344, 0.4993, 0.0549], ["Si", 0.9992, 0.8321, 0.0549], ["Si", 0.9999, 0.3329, 0.0551], ["C", 0.1667, 0.5, 0.0689], ["C", 0.3333, 0.8333, 0.0689], ["C", 0.1667, 1.0, 0.0689], ["C", 0.3333, 0.3333, 0.0689], ["C", 0.5, 0.6667, 0.0689], ["C", 0.5, 0.1667, 0.0689], ["C", 0.6667, 0.5, 0.0689], ["C", 0.8333, 0.8333, 0.0689], ["C", 0.6667, 1.0, 0.0689], ["C", 0.8333, 0.3333, 0.0689], ["C", 0.0, 0.6667, 0.0689], ["C", 0.0, 0.1667, 0.0689], ["Si", 0.1667, 0.5, 0.1105], ["Si", 0.3333, 0.8333, 0.1105], ["Si", 0.1667, 1.0, 0.1105], ["Si", 0.3333, 0.3333, 0.1105], ["Si", 0.5, 0.6667, 0.1105], ["Si", 0.5, 0.1667, 0.1105], ["Si", 0.6667, 0.5, 0.1105], ["Si", 0.8333, 0.8333, 0.1105], ["Si", 0.6667, 1.0, 0.1105], ["Si", 0.8333, 0.3333, 0.1105], ["Si", 0.0, 0.6667, 0.1105], ["Si", 0.0, 0.1667, 0.1105], ["C", 0.1667, 0.6667, 0.1243], ["C", 0.3333, 0.0, 0.1243], ["C", 0.1667, 0.1667, 0.1243], ["C", 0.3333, 0.5, 0.1243], ["C", 0.5, 0.8333, 0.1243], ["C", 0.5, 0.3333, 0.1243], ["C", 0.6667, 0.6667, 0.1243], ["C", 0.8333, 0.0, 0.1243], ["C", 0.6667, 0.1667, 0.1243], ["C", 0.8333, 0.5, 0.1243], ["C", 0.0, 0.8333, 0.1243], ["C", 0.0, 0.3333, 0.1243], ["Si", 0.1667, 0.6667, 0.1657], ["Si", 0.3333, 0.0, 0.1657], ["Si", 0.1667, 0.1667, 0.1657], ["Si", 0.3333, 0.5, 0.1657], ["Si", 0.5, 0.8333, 0.1657], ["Si", 0.5, 0.3333, 0.1657], ["Si", 0.6667, 0.6667, 0.1657], ["Si", 0.8333, 0.0, 0.1657], ["Si", 0.6667, 0.1667, 0.1657], ["Si", 0.8333, 0.5, 0.1657], ["Si", 0.0, 0.8333, 0.1657], ["Si", 0.0, 0.3333, 0.1657], ["C", 1.0, 0.5, 0.1794], ["C", 0.1667, 0.8333, 0.1794], ["C", 0.0, 0.0, 0.1794], ["C", 0.1667, 0.3333, 0.1794], ["C", 0.3333, 0.6667, 0.1794], ["C", 0.3333, 0.1667, 0.1794], ["C", 0.5, 0.5, 0.1794], ["C", 0.6667, 0.8333, 0.1794], ["C", 0.5, 1.0, 0.1794], ["C", 0.6667, 0.3333, 0.1794], ["C", 0.8333, 0.6667, 0.1794], ["C", 0.8333, 0.1667, 0.1794], ["Si", 1.0, 0.5, 0.2209], ["Si", 0.1667, 0.8333, 0.2209], ["Si", 0.0, 0.0, 0.2209], ["Si", 0.1667, 0.3333, 0.2209], ["Si", 0.3333, 0.6667, 0.2209], ["Si", 0.3333, 0.1667, 0.2209], ["Si", 0.5, 0.5, 0.2209], ["Si", 0.6667, 0.8333, 0.2209], ["Si", 0.5, 1.0, 0.2209], ["Si", 0.6667, 0.3333, 0.2209], ["Si", 0.8333, 0.6667, 0.2209], ["Si", 0.8333, 0.1667, 0.2209], ["C", 0.1667, 0.6667, 0.2348], ["C", 0.3333, 0.0, 0.2348], ["C", 0.1667, 0.1667, 0.2348], ["C", 0.3333, 0.5, 0.2348], ["C", 0.5, 0.8333, 0.2348], ["C", 0.5, 0.3333, 0.2348], ["C", 0.6667, 0.6667, 0.2348], ["C", 0.8333, 0.0, 0.2348], ["C", 0.6667, 0.1667, 0.2348], ["C", 0.8333, 0.5, 0.2348], ["C", 0.0, 0.8333, 0.2348], ["C", 0.0, 0.3333, 0.2348], ["H", 0.1667, 0.6667, 0.2583], ["H", 0.3333, 0.0, 0.2583], ["H", 0.1667, 0.1667, 0.2583], ["H", 0.3333, 0.5, 0.2583], ["H", 0.5, 0.8333, 0.2583], ["H", 0.5, 0.3333, 0.2583], ["H", 0.6667, 0.6667, 0.2583], ["H", 0.8333, 0.0, 0.2583], ["H", 0.6667, 0.1667, 0.2583], ["H", 0.8333, 0.5, 0.2583], ["H", 0.0, 0.8333, 0.2583], ["H", 0.0, 0.3333, 0.2583], ["Al", 0.8708, 0.9251, 0.7685], ["N", 0.9791, 0.2931, 0.6905], ["Al", 0.3872, 0.5012, 0.8225], ["N", 0.9559, 0.0846, 0.79], ["O", 0.2569, 0.5415, 0.6928], ["O", 0.832, 0.9968, 0.6791], ["Al", 0.772, 0.8933, 0.7122], ["Al", 0.8553, 0.1124, 0.8191], ["N", 0.4506, 0.8324, 0.7615], ["O", 0.4964, 0.9961, 0.9664], ["O", 0.8357, 0.1932, 0.9624], ["N", 0.6954, 0.5122, 0.7447], ["O", 0.5158, 0.5025, 0.8509], ["N", 0.1636, 0.0699, 0.9063], ["O", 0.9886, 0.5038, 0.8542], ["Al", 0.2825, 0.8271, 0.7772], ["O", 0.4186, 0.1685, 0.864], ["O", 0.1233, 0.6717, 0.793], ["Y", 0.4518, 0.3419, 0.769], ["O", 0.262, 0.4689, 0.8524], ["O", 0.8489, 0.7825, 0.9093], ["Al", 0.3862, 0.1074, 0.8258], ["O", 0.2764, 0.3371, 0.8028], ["O", 0.3345, 0.7145, 0.6391], ["O", 0.3308, 0.6532, 0.9622], ["O", 0.7164, 0.0137, 0.7283], ["O", 0.1551, 0.1653, 0.678], ["Al", 0.6704, 0.0017, 0.6586], ["Y", 0.2361, 0.3438, 0.7173], ["Al", 0.4959, 0.1446, 0.9476], ["O", 0.7139, 0.9441, 0.8921], ["Al", 0.1194, 0.1733, 0.8127], ["Y", 0.0152, 0.7971, 0.7268], ["O", 0.6858, 0.3287, 0.6379], ["Y", 0.9246, 0.4587, 0.7865], ["Al", 0.7343, 0.6307, 0.7773], ["O", 0.9287, 0.9469, 0.732], ["N", 0.8373, 0.1541, 0.6369], ["Al", 0.8136, 0.8348, 0.6589], ["O", 0.7801, 0.422, 0.9155], ["N", 0.4332, 0.826, 0.8772], ["O", 0.3367, 0.179, 0.6375], ["Al", 0.8287, 0.3421, 0.9464], ["Y", 0.3152, 0.3284, 0.8786], ["O", 0.7032, 0.414, 0.8593], ["N", 0.6561, 0.8365, 0.639], ["O", 0.8466, 0.2759, 0.816], ["O", 0.5172, 0.2734, 0.8096], ["O", 0.4941, 0.8793, 0.6875], ["O", 0.7058, 0.4313, 0.6916], ["N", 0.0189, 0.4962, 0.9588], ["Al", 0.8241, 0.8082, 0.946], ["O", 0.7084, 0.1909, 0.8701], ["O", 0.1781, 0.8572, 0.6381], ["N", 0.6554, 0.3144, 0.9638], ["O", 0.6844, 0.7739, 0.7675], ["Al", 0.346, 0.8769, 0.6613], ["N", 0.4323, 0.3943, 0.6899], ["Al", 0.6232, 0.4485, 0.8273], ["Y", 0.0388, 0.8337, 0.8173], ["Al", 0.6639, 0.4673, 0.9418], ["Al", 0.8094, 0.4563, 0.7242], ["O", 0.403, 0.5129, 0.7497], ["O", 0.9208, 0.7845, 0.7747], ["Y", 0.5164, 0.2155, 0.676], ["N", 0.8325, 0.644, 0.9602], ["O", 0.4616, 0.4851, 0.6361], ["Al", 0.3217, 0.0495, 0.7261], ["Y", 0.2363, 0.664, 0.8453], ["Y", 0.4685, 0.6512, 0.6702], ["O", 0.6766, 0.9648, 0.8246], ["O", 0.2195, 0.8996, 0.7498], ["N", 0.3353, 0.1687, 0.9614], ["N", 0.9911, 0.4877, 0.6445], ["O", 0.2847, 0.433, 0.9188], ["N", 0.6734, 0.8246, 0.9603], ["N", 0.5185, 0.0865, 0.9116], ["O", 0.8154, 0.698, 0.6342], ["N", 0.6865, 0.7135, 0.6941], ["O", 0.7985, 0.5436, 0.8063], ["Al", 0.8176, 0.1973, 0.7146], ["O", 0.1916, 0.3384, 0.9661], ["Al", 0.1593, 0.0158, 0.945], ["Y", 0.5158, 0.8482, 0.9341], ["O", 0.0852, 0.7031, 0.9099], ["Al", 0.3559, 0.3428, 0.9435], ["Al", 0.5964, 0.013, 0.8826], ["O", 0.0028, 0.1512, 0.8456], ["Al", 0.5891, 0.2638, 0.8876], ["N", 0.1624, 0.8523, 0.9611], ["Al", 0.8356, 0.3008, 0.6561], ["Al", 0.0271, 0.676, 0.9459], ["Al", 0.9953, 0.1653, 0.6618], ["Al", 0.6098, 0.5244, 0.7082], ["O", 0.6995, 0.1698, 0.6824], ["O", 0.1234, 0.7964, 0.8564], ["N", 0.2899, 0.988, 0.6868], ["N", 0.992, 0.5858, 0.7083], ["Al", 0.5246, 0.9473, 0.7275], ["O", 0.9879, 0.9773, 0.9629], ["O", 0.5656, 0.5369, 0.7983], ["Y", 0.6094, 0.7634, 0.8544], ["N", 0.3711, 0.9396, 0.811], ["Y", 0.2729, 0.9354, 0.8905], ["Y", 0.9092, 0.6367, 0.8795], ["Y", 0.891, 0.606, 0.6658], ["Al", 0.1934, 0.4846, 0.9462], ["Al", 0.0785, 0.4936, 0.6862], ["O", 0.0006, 0.0019, 0.6366], ["O", 0.51, 0.4827, 0.9637], ["Al", 0.1441, 0.9906, 0.664], ["O", 0.2, 0.0678, 0.8216], ["N", 0.4383, 0.6897, 0.8126], ["Al", 0.5093, 0.8883, 0.8046], ["O", 0.9775, 0.8407, 0.6792], ["O", 0.5062, 0.3637, 0.9148], ["O", 0.2904, 0.1864, 0.7392], ["O", 0.5042, 0.0106, 0.6384], ["O", 0.5059, 0.1044, 0.7274], ["Al", 0.4856, 0.679, 0.7705], ["Y", 0.9417, 0.9859, 0.8828], ["Al", 0.8263, 0.3443, 0.8502], ["O", 0.8572, 0.8035, 0.8491], ["O", 0.8326, 0.3233, 0.7425], ["O", 0.1622, 0.3202, 0.6372], ["Al", 0.3154, 0.3203, 0.6561]]}, "definitions": "The barrier for holes is the channel's valence edge less the insulator's, and that for electrons is the insulator's conduction edge less the channel's. By our own rule, the glass's valence edge passes over one filled level for every 20 anions, which in oxides usually puts it 0.2 to 0.7 eV under the highest, and with nitrogen can put it further. Its conduction edge passes over up to as many empty levels that are spread over fewer than ten atoms.", "run_times": ["r²SCAN and HSE06 on the channel's crystal (8 atoms): 8 s on 16 vCPUs (Intel Xeon).", "melt, quench and vibrations of the glass with PET-MAD, 6 runs (122 atoms): 3,334 to 5,099 s each on 4 vCPUs (AMD EPYC).", "r²SCAN relaxation of the glass in the DFT code, 6 runs (122 atoms): 118 to 398 s each on 16 vCPUs (AMD EPYC, Intel Xeon).", "levels of the glass in the DFT code, once with HSE06 and twice with dielectric-dependent PBE0, 6 runs (122 atoms): 185 to 794 s each on 16 vCPUs (AMD EPYC, Intel Xeon).", "melt and quench of the insulator on the channel with PET-MAD, 10 runs (294 atoms): 912 to 1,778 s each on 16 vCPUs (AMD EPYC, Intel Xeon).", "r²SCAN relaxation of the stack in the DFT code, 10 runs (390 atoms): 151 to 631 s each on 16 vCPUs (AMD EPYC, Intel Xeon)."]}